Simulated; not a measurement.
{"formula": "Ga4Cr2O9", "space_group": "P-3c1", "property": "Bader charges", "method": {"name": "r²SCAN+U (U = 1 eV on Cr), with Bader's analysis of the density", "program": "our DFT code", "known_error": "In our tests on over 100 crystals, our DFT code's and VASP's mean charges of an element differed by 0.01 e in the median, and by about 0.3 e at most, in perchlorates, where our DFT code's match a calculation with all the electrons."}, "notes": ["A Bader charge is not an oxidation state: in a salt it's usually smaller, and in an alloy it also counts how the atoms share the space.", "Our own script averages the atoms' charges, and gives any maximum of the density on a bond between two like atoms of a non-metal or metalloid to those atoms.", "The remaining notes are on the crystal's structure and ground state.", "In our tests on oxides, the gap in r²SCAN with a U missed measured ones by 0.5 eV on average, and was about as often too wide as too narrow.", "r²SCAN+U can choose the wrong magnetic order, or give one to a crystal that really has none."], "structure": {"cell": {"a": 4.99, "c": 13.472}, "sites": [["Ga", "4d", "1/3", "2/3", 0.0229], ["Ga", "4d", "1/3", "2/3", 0.3151], ["Cr", "4c", 0, 0, 0.1506], ["O", "6f", 0.3066, 0, 0.25], ["O", "12g", 0.03, 0.3633, 0.9168]], "relaxed_in": "r²SCAN+U (U = 1 eV on Cr)", "starting_structure": "a calculated one from the Alexandria database"}, "values": {"mean_charges_e": {"Ga": 2.0, "Cr": 1.87, "O": -1.31}, "mean_basin_volumes_Å3": {"Ga": 7.1, "Cr": 7.7, "O": 11.3}}, "ground_state": {"method": "r²SCAN+U", "program": "our DFT code", "energy_above_hull_meV_per_atom": 23, "magnetic_order": "antiferromagnetic"}, "run_times": {"this_property": ["Our DFT code, r²SCAN+U single point with Bader charges (60 atoms, 72 k-points, spin-polarised): 56 s on 16 vCPUs (AMD EPYC)."]}}